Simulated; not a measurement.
{"material": "amorphous Mg₀.₆B₀.₄O₁.₂ on 4H-SiC", "family": "amorphous insulators on GaN and silicon carbide", "design": {"channel": "4H-SiC", "host": "Mg", "guest": "B", "share": 0.4, "nitrogen": 0}, "what": "one cell of amorphous Mg₀.₆B₀.₄O₁.₂", "formula": "Mg36B24O72", "method": "Quenched from the melt with the learned potential PET-MAD, which also gave the vibrations, and relaxed with its cell in r²SCAN (our DFT code). The gap with vibrations is from one snapshot, so its difference from the gap at rest is noisy. A gap is at Γ. It passes over one filled level for every 20 anions, and up to as many empty ones that are spread over fewer than ten atoms. The optical permittivity is from r²SCAN in VASP.", "check_against_measurements": {"summary": "Barriers for holes were compared with 18 photoemission values from three groups, mostly of simple oxides on GaN. A change of insulator within one group's values was 0.63 eV off, against 1.03 eV for predicting no change, but among the metal oxides alone it was hardly better than predicting no change. Barriers for electrons failed the same check (1.6 eV off, no better than no change), and oxynitrides, the interface's own dipole and the other properties are unchecked.", "properties": {"barrier for holes": {"bar": "missed, with an error in a change of 0.63 eV, where 0.5 was allowed and predicting no change gives 1.03", "least_change_taken_as_resolved": "0.65 eV"}}, "failed": {"barrier for electrons": "an error in a change of 1.63 eV, against a bar of 0.50 and 1.60 for predicting no change"}}, "known_limit": "Against 12 measured cases on GaN and SiC, ten of this method's conduction edges were within about 0.8 eV, as often high as low. MgO's was about 3 eV too low, and that of an oxide of Al and Ti 1.5 eV too high. So a change in the barrier for electrons between insulators was no better than predicting none.", "caveats": ["By our own rule, a cell is partly crystallised if its cations' strongest Bragg peak is over half a perfect crystal's. Glassy ones have 0.15 to 0.4 of it, and some lie between.", "The hybrid's gaps of these glasses can miss those of real films by about 2 eV either way. Silica's is 9.9 eV against a measured 8.9 (Afanas'ev and Stesmans, 2000), and MgO's barriers on GaN are 2.3 eV for holes and 0.1 for electrons, against a measured 1.2 and 2.8 (Supardan and colleagues, 2019)."], "quench_ps": 13.8, "partly_crystallised": false, "density_g_cm3": 2.455, "optical_permittivity_zz": 2.455, "gap_ev": {"r2scan": 4.289, "hse06": 5.366, "dielectric_dependent_pbe0": 7.621, "dielectric_dependent_pbe0_with_vibrations": 7.325}, "cations": {"B": {"anions_around": 3.083, "median_bond_angstrom": 1.378}, "Mg": {"anions_around": 4.806, "median_bond_angstrom": 2.04}}, "largest_force_left_ev_angstrom": 0.194, "structure_from_learned_potential": {"lattice_angstrom": [[11.685, 0.0, 0.0], [0.0, 11.685, 0.0], [0.0, 0.0, 11.685]], "sites_fractional": [["O", 0.749, 0.7621, 0.4477], ["B", 0.4699, 0.5915, 0.3598], ["B", 0.357, 0.214, 0.3971], ["Mg", 0.79, 0.3621, 0.8895], ["O", 0.149, 0.7715, 0.9248], ["O", 0.0576, 0.937, 0.5741], ["O", 0.9828, 0.1769, 0.5393], ["O", 0.1414, 0.7072, 0.5447], ["B", 0.4358, 0.1966, 0.9694], ["O", 0.7821, 0.2097, 0.5426], ["Mg", 0.0431, 0.7173, 0.0507], ["O", 0.6881, 0.5392, 0.2472], ["O", 0.7182, 0.9949, 0.9179], ["Mg", 0.5406, 0.2347, 0.7275], ["O", 0.32, 0.3207, 0.4274], ["O", 0.3942, 0.1821, 0.645], ["Mg", 0.237, 0.8531, 0.5988], ["Mg", 0.126, 0.1562, 0.4484], ["B", 0.1232, 0.6172, 0.274], ["O", 0.0436, 0.4066, 0.7171], ["O", 0.5377, 0.8925, 0.0913], ["O", 0.1909, 0.1947, 0.6088], ["Mg", 0.7867, 0.6776, 0.9936], ["O", 0.7005, 0.4123, 0.0332], ["O", 0.6814, 0.6359, 0.5926], ["B", 0.2907, 0.133, 0.6274], ["O", 0.0491, 0.2027, 0.8384], ["O", 0.3306, 0.6741, 0.9027], ["B", 0.1755, 0.6009, 0.5995], ["Mg", 0.8882, 0.9193, 0.6049], ["B", 0.0623, 0.9303, 0.458], ["Mg", 0.1868, 0.3666, 0.6356], ["O", 0.1784, 0.6072, 0.7141], ["Mg", 0.0364, 0.1005, 0.6926], ["Mg", 0.5513, 0.5069, 0.1652], ["O", 0.9441, 0.5889, 0.7141], ["B", 0.6001, 0.8024, 0.048], ["Mg", 0.4391, 0.8476, 0.4197], ["O", 0.2848, 0.1241, 0.3756], ["B", 0.964, 0.9775, 0.1096], ["O", 0.061, 0.6222, 0.3784], ["O", 0.8863, 0.0142, 0.7383], ["Mg", 0.8047, 0.0776, 0.2724], ["B", 0.7709, 0.0173, 0.0213], ["Mg", 0.3264, 0.5627, 0.7712], ["O", 0.9333, 0.4001, 0.9708], ["O", 0.6383, 0.0961, 0.3331], ["Mg", 0.4806, 0.3557, 0.4963], ["O", 0.8371, 0.4259, 0.725], ["B", 0.3143, 0.0147, 0.3049], ["O", 0.3238, 0.9512, 0.967], ["O", 0.9241, 0.3613, 0.2338], ["O", 0.2667, 0.8141, 0.7663], ["Mg", 0.3034, 0.9768, 0.806], ["O", 0.5767, 0.3586, 0.6214], ["B", 0.9646, 0.5095, 0.0002], ["Mg", 0.7741, 0.598, 0.7313], ["B", 0.9531, 0.2742, 0.3048], ["Mg", 0.5012, 0.6496, 0.8991], ["Mg", 0.541, 0.9551, 0.9158], ["O", 0.3573, 0.2183, 0.0575], ["Mg", 0.2918, 0.4804, 0.3837], ["O", 0.083, 0.0095, 0.3804], ["O", 0.1795, 0.2895, 0.1216], ["O", 0.7234, 0.8797, 0.2927], ["O", 0.5034, 0.1091, 0.9815], ["O", 0.068, 0.2501, 0.3156], ["O", 0.2472, 0.0205, 0.2003], ["O", 0.6753, 0.7366, 0.109], ["B", 0.5203, 0.0821, 0.367], ["Mg", 0.4735, 0.023, 0.626], ["O", 0.1333, 0.0218, 0.8272], ["O", 0.4675, 0.9419, 0.7698], ["Mg", 0.8042, 0.4588, 0.1651], ["O", 0.516, 0.9993, 0.4622], ["B", 0.2522, 0.7545, 0.8695], ["O", 0.425, 0.5395, 0.2655], ["O", 0.81, 0.7797, 0.646], ["O", 0.7017, 0.2528, 0.8068], ["O", 0.1081, 0.1, 0.0107], ["O", 0.591, 0.7836, 0.9315], ["O", 0.8004, 0.9633, 0.4643], ["O", 0.536, 0.5248, 0.0002], ["O", 0.1773, 0.5145, 0.2606], ["O", 0.8728, 0.2105, 0.3651], ["Mg", 0.1163, 0.1326, 0.1777], ["O", 0.4265, 0.2675, 0.8708], ["Mg", 0.6112, 0.98, 0.2093], ["O", 0.9561, 0.0568, 0.1927], ["Mg", 0.8699, 0.9027, 0.8629], ["B", 0.2582, 0.2798, 0.0422], ["Mg", 0.4308, 0.7906, 0.7261], ["O", 0.4502, 0.5289, 0.4609], ["O", 0.1282, 0.7075, 0.2033], ["O", 0.2954, 0.9075, 0.3599], ["B", 0.7586, 0.8732, 0.4024], ["O", 0.62, 0.0916, 0.6618], ["O", 0.728, 0.0586, 0.1183], ["O", 0.0625, 0.553, 0.9543], ["O", 0.0453, 0.8917, 0.1091], ["O", 0.0465, 0.8199, 0.4059], ["Mg", 0.7406, 0.0951, 0.7745], ["B", 0.8827, 0.1984, 0.4897], ["B", 0.3286, 0.3327, 0.8502], ["O", 0.8864, 0.9776, 0.0174], ["Mg", 0.1621, 0.9365, 0.9855], ["O", 0.2881, 0.0141, 0.631], ["B", 0.9469, 0.4724, 0.7145], ["B", 0.6466, 0.4963, 0.9729], ["B", 0.0791, 0.7145, 0.4448], ["O", 0.4458, 0.0323, 0.2708], ["O", 0.2433, 0.3336, 0.935], ["O", 0.4738, 0.1988, 0.3979], ["Mg", 0.0443, 0.6656, 0.8221], ["B", 0.0954, 0.1128, 0.8957], ["Mg", 0.0916, 0.3872, 0.2142], ["O", 0.3099, 0.3952, 0.7571], ["Mg", 0.731, 0.3223, 0.652], ["O", 0.4747, 0.6291, 0.7357], ["Mg", 0.6756, 0.0815, 0.5068], ["Mg", 0.5131, 0.6362, 0.5737], ["Mg", 0.3891, 0.019, 0.0976], ["O", 0.3994, 0.7827, 0.5648], ["B", 0.7473, 0.7274, 0.5646], ["Mg", 0.1459, 0.8806, 0.2591], ["O", 0.9127, 0.7502, 0.9124], ["O", 0.708, 0.5584, 0.8901], ["Mg", 0.6767, 0.7022, 0.282], ["Mg", 0.0713, 0.362, 0.8794], ["O", 0.2092, 0.5085, 0.5378], ["O", 0.5199, 0.6987, 0.3645], ["O", 0.9025, 0.5747, 0.0785]]}, "structure_after_r2scan": {"lattice_angstrom": [[11.242, 0.23, -0.244], [0.23, 11.545, -0.306], [-0.244, -0.306, 11.934]], "sites_fractional": [["O", 0.7598, 0.7286, 0.4781], ["B", 0.4653, 0.5725, 0.3657], ["B", 0.3572, 0.2161, 0.4011], ["Mg", 0.8186, 0.2821, 0.8976], ["O", 0.1542, 0.8135, 0.9293], ["O", 0.0714, 0.9325, 0.5619], ["O", 0.9728, 0.194, 0.5365], ["O", 0.1688, 0.7136, 0.5416], ["B", 0.4592, 0.2333, 0.9924], ["O", 0.7628, 0.2107, 0.5162], ["Mg", 0.0408, 0.7356, 0.0209], ["O", 0.6644, 0.5152, 0.2165], ["O", 0.7069, 0.967, 0.9226], ["Mg", 0.5286, 0.2403, 0.7438], ["O", 0.3176, 0.3228, 0.4398], ["O", 0.3944, 0.2002, 0.6409], ["Mg", 0.2467, 0.8616, 0.6154], ["Mg", 0.1174, 0.1589, 0.445], ["B", 0.1684, 0.6287, 0.2409], ["O", 0.0437, 0.3762, 0.7215], ["O", 0.5253, 0.896, 0.0939], ["O", 0.1847, 0.199, 0.6026], ["Mg", 0.7716, 0.6804, 0.9707], ["O", 0.7306, 0.3944, 0.002], ["O", 0.6813, 0.6501, 0.6344], ["B", 0.2915, 0.1433, 0.6275], ["O", 0.9938, 0.2206, 0.8779], ["O", 0.3153, 0.6736, 0.9051], ["B", 0.1617, 0.6059, 0.5944], ["Mg", 0.907, 0.9109, 0.6088], ["B", 0.0677, 0.926, 0.4481], ["Mg", 0.1867, 0.3678, 0.6325], ["O", 0.1385, 0.6178, 0.7044], ["Mg", 0.0183, 0.1495, 0.7013], ["Mg", 0.5169, 0.4602, 0.1537], ["O", 0.8904, 0.5278, 0.6932], ["B", 0.5723, 0.7989, 0.0373], ["Mg", 0.4435, 0.841, 0.4212], ["O", 0.2816, 0.1276, 0.3683], ["B", 0.9665, 0.0058, 0.1009], ["O", 0.215, 0.6563, 0.3562], ["O", 0.8761, 0.0179, 0.7353], ["Mg", 0.7948, 0.119, 0.249], ["B", 0.7675, 0.0026, 0.0186], ["Mg", 0.2989, 0.5773, 0.7678], ["O", 0.9864, 0.4099, 0.0291], ["O", 0.6474, 0.0829, 0.3266], ["Mg", 0.4869, 0.3558, 0.5193], ["O", 0.8375, 0.3504, 0.7475], ["B", 0.3198, 0.0155, 0.2976], ["O", 0.3428, 0.9903, 0.964], ["O", 0.9129, 0.3772, 0.2395], ["O", 0.2831, 0.8295, 0.7779], ["Mg", 0.3032, 0.0048, 0.8085], ["O", 0.5931, 0.3702, 0.6543], ["B", 0.9709, 0.5256, 0.0066], ["Mg", 0.7071, 0.5013, 0.7148], ["B", 0.9531, 0.2941, 0.3071], ["Mg", 0.4986, 0.6205, 0.8937], ["Mg", 0.5232, 0.9707, 0.9336], ["O", 0.405, 0.3025, 0.0807], ["Mg", 0.2717, 0.4763, 0.3788], ["O", 0.0692, 0.0085, 0.3751], ["O", 0.2064, 0.2892, 0.138], ["O", 0.7101, 0.8263, 0.3147], ["O", 0.5157, 0.1361, 0.0149], ["O", 0.0718, 0.2653, 0.3158], ["O", 0.2497, 0.0189, 0.1887], ["O", 0.6541, 0.7274, 0.09], ["B", 0.525, 0.0781, 0.3629], ["Mg", 0.4791, 0.0133, 0.6157], ["O", 0.142, 0.0878, 0.8158], ["O", 0.498, 0.9706, 0.7742], ["Mg", 0.8052, 0.4655, 0.1432], ["O", 0.5226, 0.9943, 0.4516], ["B", 0.2516, 0.7712, 0.8737], ["O", 0.4143, 0.5093, 0.2772], ["O", 0.8633, 0.7595, 0.6581], ["O", 0.6829, 0.209, 0.8278], ["O", 0.1072, 0.1064, 0.0132], ["O", 0.5451, 0.7828, 0.9233], ["O", 0.8011, 0.9296, 0.476], ["O", 0.5324, 0.487, 0.992], ["O", 0.1605, 0.5134, 0.2326], ["O", 0.8696, 0.2314, 0.3597], ["Mg", 0.1241, 0.1485, 0.1821], ["O", 0.4265, 0.2734, 0.8832], ["Mg", 0.631, 0.9427, 0.2213], ["O", 0.9536, 0.093, 0.1799], ["Mg", 0.8843, 0.9127, 0.8581], ["B", 0.2811, 0.3132, 0.0627], ["Mg", 0.4612, 0.8033, 0.7533], ["O", 0.4588, 0.5247, 0.4709], ["O", 0.1403, 0.7139, 0.1725], ["O", 0.3018, 0.9096, 0.3471], ["B", 0.7592, 0.8307, 0.4219], ["O", 0.6236, 0.1034, 0.6394], ["O", 0.728, 0.0247, 0.1219], ["O", 0.0363, 0.5623, 0.9214], ["O", 0.0411, 0.9101, 0.1109], ["O", 0.076, 0.8109, 0.3905], ["Mg", 0.6934, 0.0478, 0.7765], ["B", 0.871, 0.2125, 0.4772], ["B", 0.3248, 0.3452, 0.8667], ["O", 0.8904, 0.0055, 0.003], ["Mg", 0.1907, 0.9549, 0.0214], ["O", 0.2978, 0.0244, 0.6385], ["B", 0.9271, 0.419, 0.7155], ["B", 0.6487, 0.4721, 0.959], ["B", 0.1517, 0.7252, 0.428], ["O", 0.4472, 0.0357, 0.2692], ["O", 0.2433, 0.347, 0.9534], ["O", 0.4796, 0.1977, 0.4033], ["Mg", 0.9707, 0.6559, 0.7738], ["B", 0.0815, 0.1375, 0.9064], ["Mg", 0.0696, 0.3905, 0.1761], ["O", 0.2971, 0.4041, 0.7758], ["Mg", 0.7244, 0.2481, 0.6676], ["O", 0.4561, 0.6269, 0.7315], ["Mg", 0.6854, 0.0616, 0.4941], ["Mg", 0.5105, 0.649, 0.5804], ["Mg", 0.4087, 0.0378, 0.1085], ["O", 0.4265, 0.8127, 0.5808], ["B", 0.7711, 0.7108, 0.5951], ["Mg", 0.1448, 0.8822, 0.252], ["O", 0.9007, 0.7577, 0.903], ["O", 0.6807, 0.5521, 0.881], ["Mg", 0.6488, 0.6753, 0.2572], ["Mg", 0.0738, 0.3807, 0.8878], ["O", 0.191, 0.505, 0.5376], ["O", 0.5078, 0.6829, 0.3608], ["O", 0.8949, 0.5961, 0.0696]]}, "run_times": ["r²SCAN and HSE06 on the channel's crystal in our DFT code (8 atoms): 8 s on 16 vCPUs (Intel Xeon).", "melt, quench and vibrations of the glass with PET-MAD, 6 runs (132 atoms): 3,853 to 4,611 s each on 4 vCPUs (AMD EPYC).", "r²SCAN relaxation of the glass in our DFT code, 6 runs (132 atoms): 146 to 517 s each on 16 vCPUs (AMD EPYC, Intel Xeon).", "levels of the glass in our DFT code, once with HSE06 and twice with dielectric-dependent PBE0, 6 runs (132 atoms): 343 to 592 s each on 16 vCPUs (Intel Xeon).", "melt and quench of the insulator on the channel with PET-MAD, 10 runs (301 atoms): 1,231 to 1,827 s each on 16 vCPUs (AMD EPYC).", "r²SCAN relaxation of the stack in our DFT code, 10 runs (397 atoms): 206 to 547 s each on 16 vCPUs (Intel Xeon)."]}